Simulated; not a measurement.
{"formula": "MgZrSb2", "space_group": "P-3m1", "property": "plasma frequency and Fermi velocity", "method": {"name": "r²SCAN+rVV10", "program": "The DFT code and BoltzTraP2 26.3.1", "known_error": "In our tests on 28 metals, its plasma frequencies missed the measured ones by 13% in the median and were mostly too high, most of all in the magnets Fe and FeSn, at 1.7 and 2.6 times the measured."}, "notes": ["BoltzTraP2 interpolated the bands from 244 irreducible k-points. The sums over the Fermi surface are at 300 K, without spin–orbit coupling. The plasma frequency is Drude's, unscreened. All electrons are taken to have one mean free path λ, which isn't calculated. Correlations that make electrons heavier are left out."], "structure": {"cell": {"a": 4.112, "c": 6.915}, "sites": [["Mg", "1a", 0, 0, 0], ["Zr", "1b", 0, 0, 0.5], ["Sb", "2d", "1/3", "2/3", 0.2497]], "relaxed_in": "r²SCAN+rVV10", "starting_structure": "a calculated one from the Alexandria database"}, "values": {"plasma_frequency_eV": 3.29, "rms_fermi_velocity_1e5_m_per_s": 5.67, "resistivity_times_mean_free_path_1e-16_ohm_m2": 28.0, "lowest_plasma_frequency_eV": 2.33, "highest_plasma_frequency_eV": 3.68, "resistivity_times_mean_free_path_along_best_axis_1e-16_ohm_m2": 22.4, "resistivity_times_mean_free_path_along_worst_axis_1e-16_ohm_m2": 55.8}, "ground_state": {"method": "r²SCAN+rVV10", "program": "dft", "energy_above_hull_meV_per_atom": 12, "magnetic_order": "none"}, "notes_on_the_results": {"notes": ["The plasma frequency is 3.68 eV in the ab plane and 2.33 along c, with a root mean square of 3.29. On their own k-mesh, these sums have 0.33 states per eV and atom at the Fermi level.", "The resistivity times λ is 22.4 × 10⁻¹⁶ Ω m² in the ab plane and 55.8 along c, with a harmonic mean of 28.0."]}, "run_times": {"this_property": ["r²SCAN+rVV10 single point with band energies, 3 runs (4 atoms, 450 k-points): from 15 s (bands at 94 k-points) to 22 s (bands at 244 k-points) on 4 vCPUs (Intel Xeon), summing to 57 s.", "BoltzTraP2, band interpolation and Boltzmann transport, 2 runs (4 atoms, 4 bands): 10 s (244 irreducible k-points) and 11 s (94 irreducible k-points) on 4 vCPUs (AMD EPYC).", "Together these used 5.2 vCPU-minutes."]}}